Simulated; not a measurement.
{"material": "anatase TiO₂ with 1 Y for Ti and 1 V for Ti in 8 formula units, in the lowest arrangement found, stress-free", "wanted": "its permittivity, soft modes and gap, as a capacitor's dielectric", "series": ["anatase TiO₂ with 1 M for Ti and 1 V for Ti in 8 formula units, in the lowest arrangement found, stress-free: M changes", "anatase TiO₂ with 1 Y for Ti in 8 formula units, made neutral, in the lowest arrangement found, stress-free: what makes it neutral changes", "anatase TiO₂ with 1 Y for Ti and 1 M for Ti in 8 formula units, in the lowest arrangement found, stress-free: M changes", "anatase TiO₂ with n times 1 Y for Ti and 1 V for Ti, in the lowest arrangement found, stress-free: the share changes"], "method": "Plane-wave PAW DFT in VASP 6.6.1 (a patched build, r10), at 0 K and without spin, in a neutral periodic cell, Ti₆YVO₁₆. It has a cutoff of 600 eV, mostly the GW potentials, a correction for Pulay stress, and 8 k-points, moved a quarter of a step off Γ. The learned potential PET-MAD relaxed all 3 distinct arrangements of the added and missing atoms. It then searched for distortions from 40 shaken starts, and PBEsol relaxed its lowest 2 minima and went on from the lowest. As the cell repeats, its added Y and V atoms form endless sheets of sites under 4 Å apart. Each functional relaxed the atoms and the lattice itself, and went on downhill wherever a vibration at Γ was unstable, alone or with a strain, whose stiffness was taken from the learned potential. So only distortions with this cell's period were tried. Force constants are by central differences: along all 69 directions in PBEsol, and along the soft and polar ones (15 in r²SCAN+rVV10 and 20 in the LDA) in the others, with PBEsol's between the rest. Optical permittivities and Born charges are by perturbation theory, which VASP doesn't have for meta-GGAs. So each permittivity that is labelled r²SCAN+rVV10 has that functional's structure and forces, but PBEsol's optical part and Born charges on that structure. For fields of 1 MV/cm, the atoms are relaxed at fixed strain under the field's forces on their zero-field Born charges, with the symmetry that the field leaves. Gaps are on a finer mesh through Γ. A hybrid's is for the r²SCAN+rVV10 structure, as PBEsol's gap there plus the hybrid's change from it on a coarse mesh. The dielectric-dependent hybrid is PBE0 with its share of exact exchange set to 1 over PBEsol's mean optical permittivity there.", "definitions": "Permittivities are relative and at fixed strain, for one domain with classical ions at 0 K, and have no part from moving walls, hopping defects or carriers. a, b and c are the conventional axes of the ideal anatase structure, as this cell deforms them. Where it shears them, values along a, b and c are along the three perpendicular directions that lie nearest to them. A mean is a third of the trace. A numerical range is for every force constant being 0.1 eV/Å² stiffer or softer, and a permittivity is given as over a value where a direction that carries a dipole is too flat to resolve. The permittivity between two fields is the change in electric displacement over the change in field, each applied to the relaxed cell. An axis's soft mode is the lowest transverse vibration that gives at least a tenth of the ions' permittivity along it, or else the one that gives most. Where several give about a tenth, a slight change in the forces can change which that is. A negative frequency is an imaginary one. A polar distortion is one that allows a polarisation which the ions on their ideal sites wouldn't, and may be only a dopant's off-centring. Shifts are from the nearest ideal sites, less the anions' mean shift. Their polarisation has no part from the electrons, and includes that of the atoms that move around a dopant or vacancy, which isn't ferroelectricity. Space groups hold within 0.012 Å, and coordinations are Hoppe's effective ones. A cell's framework is the bonds of the cations on Ti's sites, up to 1.3 times each one's mean length. The cell counts as its phase while it keeps most of the ideal framework's bonds, gains few others, and keeps roughly its shape, so it may be tilted, distorted, or rebuilt around a dopant.", "known_errors": ["Against measurements, where the first method is judged by marks that were set beforehand. In these checks alone, a cell with any polar distortion counts as having a 1/ε of 0, since none of the measured crystals is ferroelectric.", "1/ε of rutile, anatase, SnO₂ and GeO₂ at room temperature, in r²SCAN+rVV10, PBEsol and the LDA: 7 values are off by a mean 27%, 31% and 21%, or with signs −23%, −31% and −19% (mark 20%). That misses.", "1/ε of rutile, titanates and BaZrO₃ under 50 K, in r²SCAN+rVV10, PBEsol and the LDA: 6 values are off by a mean 32%, 49% and 31%, or with signs −27%, −49% and −2.7% (mark 20%). That misses.", "1/ε between undoped oxides or their axes, in r²SCAN+rVV10, PBEsol and the LDA: 20 changes are off by 23%, 24% and 26% of their mean size (mark 50%); the sign is right in 20, 20 and 20 of 20 (mark 80%). That passes. Scored again afterwards, with each polar cell's own permittivity: 20 changes are off by 24%, 26% and 26% of their mean size; the sign is right in 20, 19 and 20 of 20.", "1/ε with doping or alloying, in rutile, perovskites and MgO, where Al in rutile has only a sign, in r²SCAN+rVV10, PBEsol and the LDA: 7 changes are off by 132%, 122% and 136% of their mean size (mark 50%); the sign is right in 8, 5 and 7 of 10 (mark 80%). That misses. Scored again afterwards, with each polar cell's own permittivity: 7 changes are off by 62%, 72% and 63% of their mean size; the sign is right in 8, 6 and 7 of 10.", "SrTiO₃'s permittivity between ±1 MV/cm at room temperature, from a fit that is probably extrapolated, and which of two directions in rutile a field lowers more, in r²SCAN+rVV10, PBEsol and the LDA: 1 value is off by 39%, 54% and 17%, or with signs 39%, 54% and 17% (mark 30%); the sign is right in 1, 1 and 1 of 1 (mark 100%). That misses.", "Undoped oxides' soft modes at room temperature, in r²SCAN+rVV10, PBEsol and the LDA: 11 values are off by a mean 17%, 27% and 15%, or with signs −14%, −27% and −9% (mark 15%). That misses.", "Undoped oxides' lattice constants at room temperature, in r²SCAN+rVV10, PBEsol and the LDA: 12 values are off by a mean 0.2%, 0.3% and 1.2%, or with signs −0.2%, −0.3% and −1.2% (mark 0.5%). That passes.", "Undoped oxides' optical permittivity, which for the first method is PBEsol's on its structure, in r²SCAN+rVV10, PBEsol and the LDA: 7 values are off by a mean 15%, 16% and 15%, or with signs 15%, 16% and 15% (mark 10%). That misses.", "Undoped oxides' gaps, mostly optical ones, in HSE06, the dielectric-dependent hybrid, r²SCAN+rVV10, PBEsol and the LDA: 18 values are off by a mean 8%, 6%, 29%, 42% and 40%, or with signs −2.6%, 3.0%, −29%, −42% and −40% (mark 10%); 11 changes are off by 38%, 20%, 38%, 48% and 43% of their mean size (mark 50%); the sign is right in 10, 11, 10, 9 and 10 of 11 (mark 80%). That passes.", "A ferroelectric cell's permittivity is that of one frozen domain. So a dopant or strain that makes it more polar can lower it here, and yet raise it at room temperature, by bringing the Curie point nearer. No such permittivity has a check against measurements.", "A finer k-mesh moved a soft mode's force constant by up to 0.1 eV/Å² in rutile, anatase and SrTiO₃, which is about 3% of a permittivity of 100, and 30% of one of 1,000. Equivalent axes can differ by as much. Four cases were repeated whole on finer meshes, which moved their gaps by under 1%.", "In the first 63 repeats in Quantum ESPRESSO, with other potentials, PBEsol's 1/ε differed by a median 3%. Soft crystals differed more: KTaO₃'s permittivity was about 330 here and 2,500 there, and BaO's 109 and 75.", "A doped cell is one arrangement, and not an average over them. So the arrangement, and the cell's shape, can decide the sign of a change, and of a trend with the share.", "The learned potential slightly favours polar forms. Of the first 135 cells that were searched again from another seed, two ended lower, by 1 and 4 meV per formula unit. "], "doubts": ["Some of these results are doubtful; see the notes after them."], "static_permittivity_along_a_b_c": {"r²SCAN+rVV10": [263, 52.8, 21.4], "PBEsol": [391, 58.6, 22.4], "LDA": [102, 45.9, 20.9]}, "mean_static_permittivity": {"r²SCAN+rVV10": 112, "PBEsol": 157, "LDA": 56.2}, "principal_static_permittivities": {"r²SCAN+rVV10": [20.9, 52.8, 263], "PBEsol": [21.9, 58.6, 391], "LDA": [20.9, 45.9, 102]}, "optical_permittivity_along_a_b_c": {"PBEsol on the r²SCAN+rVV10 structure": [6.57, 6.23, 5.49], "PBEsol": [6.56, 6.21, 5.47], "LDA": [6.65, 6.31, 5.57]}, "along a (the most polarisable axis in PBEsol)": {"static_permittivity's_numerical_range": {"r²SCAN+rVV10": [184, 550], "PBEsol": [227, "no upper bound"], "LDA": [92.1, 116]}, "permittivity_between_fields_of_±1_MV_per_cm": {"r²SCAN+rVV10": 99.4, "PBEsol": 99.6, "LDA": 75.1}, "polarisation_gained_in_each_field_uC_per_cm2": {"r²SCAN+rVV10": [10.93, 6.49], "PBEsol": [10.5, 6.96], "LDA": [6.56, 6.56]}, "energy_stored_in_each_field_J_per_cm3": {"r²SCAN+rVV10": [2.54, 2.57], "PBEsol": [2.69, 2.66], "LDA": [2.88, 2.88]}}, "soft_mode_along_a_b_c_per_cm": {"r²SCAN+rVV10": [37, 106, 185], "PBEsol": [30, 90, 176], "LDA": [65, 248, 188]}, "its_share_of_the_ions'_permittivity": {"r²SCAN+rVV10": [0.85, 0.17, 0.3], "PBEsol": [0.9, 0.14, 0.23], "LDA": [0.42, 0.35, 0.26]}, "the_cell's_lowest_and_highest_optical_vibration_per_cm": {"PBEsol": [30, 845]}, "gap_eV": {"r²SCAN+rVV10": 2.1, "PBEsol": 1.84, "LDA": 1.75, "HSE06": 3.24, "dielectric-dependent hybrid": 3.23}, "dielectric-dependent_hybrid's_share_of_exact_exchange": 0.164, "space_group": {"r²SCAN+rVV10": "Cm, with a polar distortion", "PBEsol": "Cm, with a polar distortion", "LDA": "Cmm2, with a polar distortion"}, "a_b_c_A": {"r²SCAN+rVV10": [3.695, 3.828, 10.224], "PBEsol": [3.688, 3.823, 10.252], "LDA": [3.668, 3.789, 10.13]}, "angles_deg": {"r²SCAN+rVV10": [90.0, 90.0, 90.0], "PBEsol": [90.0, 90.0, 90.0], "LDA": [90.0, 90.0, 90.0]}, "volume_per_formula_unit_A3": {"r²SCAN+rVV10": 36.16, "PBEsol": 36.14, "LDA": 35.2}, "mean_polar_shift_of_Ti_along_a_b_c_A": {"r²SCAN+rVV10": [-0.008, 0.0, -0.014], "PBEsol": [-0.007, 0.0, -0.018], "LDA": [0.0, 0.0, -0.004]}, "polarisation_of_the_ions'_shifts_by_formal_charges_uC_per_cm2": {"r²SCAN+rVV10": 7.5, "PBEsol": 7.0, "LDA": 8.4}, "what_explains_them_in_r²SCAN+rVV10": {"by_element": {"Ti": {"mean_bond_A": 1.937, "shortest_bond_A": 1.794, "coordination": 5.7, "largest_shift_A": 0.24, "mean_PBEsol_born_charge_along_a_b_c_e": [7.06, 6.28, 5.07]}, "Y": {"mean_bond_A": 2.226, "shortest_bond_A": 2.17, "coordination": 5.8, "largest_shift_A": 0.0, "mean_PBEsol_born_charge_along_a_b_c_e": [4.31, 4.5, 4.54]}, "V": {"mean_bond_A": 1.79, "shortest_bond_A": 1.726, "coordination": 4.8, "largest_shift_A": 0.33, "mean_PBEsol_born_charge_along_a_b_c_e": [4.16, 6.12, 4.77]}, "O": {"largest_shift_A": 0.59, "mean_PBEsol_born_charge_along_a_b_c_e": [-3.18, -3.02, -2.48]}}, "framework's_bonds": {"ideal": 48, "lost": 1, "new": 0}, "valence_edge": {"over_the_mean_potential_at_the_oxygen_cores_eV": 122.69, "elements'_shares": {"O": 0.94, "Ti": 0.05}}, "conduction_edge": {"over_the_mean_potential_at_the_oxygen_cores_eV": 124.79, "elements'_shares": {"V": 0.71, "Ti": 0.14, "O": 0.09, "Y": 0.06}}}, "changes": {"from": "anatase TiO₂, stress-free", "1000 over the mean static permittivity": {"r²SCAN+rVV10": -12.1, "PBEsol": -12.9, "LDA": -4.6, "methods_agree_on_the_sign": "yes"}, "the permittivity between fields of ±1 MV/cm along the most polarisable axis": {"r²SCAN+rVV10": 42.1, "PBEsol": 37.0, "LDA": 22.0, "methods_agree_on_the_sign": "yes"}, "the gap, in eV": {"r²SCAN+rVV10": -0.45, "PBEsol": -0.3, "LDA": -0.36, "HSE06": -0.45, "dielectric-dependent hybrid": -0.27, "methods_agree_on_the_sign": "yes"}}, "r²SCAN+rVV10_structure": {"cell_A": [[3.695, 3.828, 0.001], [3.695, -3.828, 0.0], [0.0, 0.001, -10.224]], "fractional_positions": {"Ti": "0.9997 0.5013 0.4967; 0.5013 0.9997 0.4967; 0.2514 0.2514 0.2745; 0.2450 0.7555 0.7367; 0.7555 0.2450 0.7367; 0.7421 0.7421 0.2728", "Y": "0.0003 0.0003 0.0011", "V": "0.5004 0.5004 0.9683", "O": "0.0005 0.5008 0.3069; 0.9998 0.5004 0.6949; 0.9999 0.9999 0.7729; 0.5008 0.0005 0.3069; 0.3013 0.3013 0.0564; 0.2275 0.2275 0.4613; 0.5004 0.9998 0.6949; 0.0013 0.0013 0.2138; 0.2688 0.7313 0.5412; 0.2682 0.7353 0.9288; 0.4991 0.4991 0.7825; 0.7313 0.2688 0.5412; 0.6999 0.6999 0.0577; 0.7709 0.7709 0.4615; 0.7353 0.2682 0.9288; 0.4995 0.4995 0.2665"}}, "notes_on_the_results": {"doubts": ["In r²SCAN+rVV10 and PBEsol a vibration that carries a dipole is so soft that the static permittivity along a (the most polarisable axis in PBEsol) is uncertain by more than 20%.", "The functionals differ more than twofold on the static permittivity along a (the most polarisable axis in PBEsol).", "The functionals end in different space groups, which adds to their differences.", "In r²SCAN+rVV10 a field of 1 MV/cm seems to switch the cell to another polarisation or form, which may even lie slightly lower, so the permittivity between the fields includes that jump, and may not be reversible.", "In r²SCAN+rVV10, PBEsol and the LDA the cell is polar, so its permittivity may be a frozen ferroelectric's, and far from that at room temperature."]}, "run_times": ["a search with the learned potential PET-MAD (24 atoms): 112 s on 16 vCPUs (Intel Xeon).", "PBEsol relaxation in VASP, 3 runs (24 atoms): 278 to 405 s each on 16 vCPUs (AMD EPYC, Intel Xeon).", "PBEsol forces on displaced atoms in VASP, 4 runs (24 atoms): 869 to 1,044 s each on 16 vCPUs (AMD EPYC).", "r²SCAN+rVV10 relaxation in VASP (24 atoms): 1,535 s on 16 vCPUs (AMD EPYC).", "PBEsol permittivity and Born charges by perturbation theory in VASP, 2 runs (24 atoms): 697 to 1,057 s each on 16 vCPUs (AMD EPYC).", "r²SCAN+rVV10 forces on displaced atoms in VASP, 3 runs (24 atoms): 971 to 1,019 s each on 16 vCPUs (AMD EPYC, Intel Xeon).", "r²SCAN+rVV10 relaxation under constant forces in VASP, 4 runs (24 atoms): 500 to 1,231 s each on 16 vCPUs (AMD EPYC).", "r²SCAN+rVV10 levels on a fine mesh in VASP (24 atoms): 544 s on 16 vCPUs (AMD EPYC).", "PBEsol relaxation under constant forces in VASP, 2 runs (24 atoms): 326 to 393 s each on 16 vCPUs (AMD EPYC).", "PBEsol levels on a fine mesh in VASP, 2 runs (24 atoms): 303 to 372 s each on 16 vCPUs (AMD EPYC).", "LDA relaxation in VASP (24 atoms): 273 s on 16 vCPUs (Intel Xeon).", "LDA forces on displaced atoms in VASP, 4 runs (24 atoms): 97 to 751 s each on 16 vCPUs (AMD EPYC, Intel Xeon).", "LDA permittivity and Born charges by perturbation theory in VASP (24 atoms): 801 s on 16 vCPUs (Intel Xeon).", "LDA relaxation under constant forces in VASP (24 atoms): 316 s on 16 vCPUs (AMD EPYC).", "LDA levels on a fine mesh in VASP (24 atoms): 339 s on 16 vCPUs (AMD EPYC).", "HSE06 single point in VASP (24 atoms): 625 s on 32 vCPUs (AMD EPYC).", "dielectric-dependent hybrid single point in VASP (24 atoms): 3,839 s on 32 vCPUs (AMD EPYC)."]}